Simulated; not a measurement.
{"formula": "EuAl2As2O7", "space_group": "R32", "property": "effective masses", "method": {"name": "r²SCAN without spin–orbit coupling or phonons, as the bare bands' conductivity masses, averaged over each edge's carriers at 300 K", "program": "The DFT code and BoltzTraP2 26.3.1", "known_error": "We have no test on magnets or on bands as narrow as its holes', whose masses depend strongly on the functional, and whose real carriers often hop as small polarons."}, "notes": ["A carrier's mass is the harmonic mean over directions.", "The distance to the next band is the least at one k-point, among the states within 0.1 eV of the edge.", "A density-of-states mass is that of one band with both spins which would hold as many carriers.", "Spin–orbit coupling on its heavy atoms can change the masses markedly.", "The moments are held in their order, which a real crystal may have lost at 300 K. Another order, even of nearly the same energy, can halve or double a heavy mass.", "Values are capped at 50 mₑ. A heavier mass is only rough, and the interpolation's noise can make it far too light.", "r²SCAN puts europium's filled 4f states too high, so the holes here may be theirs where a real crystal's aren't.", "Coordinates of k are in the reciprocal axes of the conventional cell.", "The remaining notes are on the crystal's structure and ground state.", "r²SCAN can make the volume of a compound of divalent Eu 5% too small.", "r²SCAN puts europium's filled 4f states too high, so the real gap may be much wider than r²SCAN's.", "r²SCAN can choose the wrong magnetic order, or give one to a crystal that really has none."], "caution": "Some of these results are doubtful; see the notes after them.", "structure": {"cell": {"a": 5.196, "c": 23.513}, "sites": [["Eu", "3a", 0, 0, 0], ["Al", "6c", 0, 0, 0.428], ["As", "6c", 0, 0, 0.2285], ["O", "3b", 0, 0, 0.5], ["O", "18f", 0.0124, 0.4038, 0.9337]], "relaxed_in": "r²SCAN", "starting_structure": "a calculated one from the Open Quantum Materials Database"}, "values": {"electron_mass_mₑ": 1.4, "electron_masses_by_direction_mₑ": {"in the ab plane": 0.97, "along c": 9.7}, "electron_density_of_states_mass_mₑ": 3.2, "effective_density_of_conduction_states_at_300_K_per_cm3": 1.4e+20, "conduction_bottom_at": "near k = (0.31, 0.35, 1)", "distance_to_the_next_conduction_band_of_its_spin_eV": 0.8, "distance_to_the_conduction_bottom_of_the_other_spin_eV": 0.06, "hole_mass_mₑ": "over 50", "hole_masses_by_direction_mₑ": {"in the ab plane": "over 50", "along c": "over 50"}, "hole_density_of_states_mass_mₑ": "over 50", "valence_top_at": "Γ", "distance_to_the_next_valence_band_of_its_spin_eV": 0.0, "distance_to_the_valence_top_of_the_other_spin_eV": "over 3"}, "ground_state": {"method": "r²SCAN", "program": "dft", "energy_above_hull_meV_per_atom": 40, "magnetic_order": "ferromagnetic", "kind_of_order_is_decided_in_this_method": false}, "notes_on_the_results": {"notes": ["Holes, whose edge lies at Γ: 700 mₑ in the ab plane and 2600 along c, with a harmonic mean of 920. Their density-of-states mass, that of one band with both spins which would hold as many carriers as all their valleys do, is 57 mₑ. At the edge's own wavevector, the next band of its spin lies 0.02 eV lower. Among the states within 0.1 eV of the edge, that vertical distance falls to zero. The other spin's edge lies about 3.87 eV lower.", "HSE06 puts the valence top at zone-boundary point k = (0, 0.5, 1), so the holes' masses may differ from these.", "The gap of these bands, 0.83 eV, is well under HSE06's, 2.93, so their edges may be other states than the real ones, or have other shapes.", "The remaining notes are on the crystal's structure and ground state.", "The magnetic order is undecided, since the lowest states are too close to rank with confidence."]}, "run_times": {"this_property": ["r²SCAN single point with band energies, 5 runs (12 atoms, 196 k-points, spin-polarised): from 15 s (bands at 40 k-points) to 57 s (bands at 320 k-points) on 16 vCPUs, summing to 2.7 min.", "r²SCAN single point with band energies (12 atoms, 196 k-points, bands at 1 k-point, spin-polarised): 18 s on 4 vCPUs (AMD EPYC).", "BoltzTraP2, band interpolation and Boltzmann transport (12 atoms, 9 bands, 303 irreducible k-points): 8 s on 4 vCPUs (AMD EPYC).", "Together these used 45 vCPU-minutes."]}}